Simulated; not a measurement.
{"formula": "RhIn6Bi2", "space_group": "P-62m", "property": "relaxed structure and formation energy", "method": {"name": "r²SCAN+rVV10", "program": "dft"}, "notes": ["A learned potential took the relaxation's first steps, and DFT finished it. No distortion of lower symmetry was looked for, except any that an order of spins or orbitals brings, so the crystal may be unstable against one.", "The values with spin–orbit coupling rest on a further run, with no atom moved. All the others leave it out.", "The hull is built from a list of measured and predicted phases of these elements, in the same method. Most of those were relaxed by a learned potential and then loosely by DFT, which in a few left the potential's cell as it was.", "In our tests the cohesive energies of 22 transition metals missed by 0.4 eV per atom on average, and a compound carries its elements' errors in proportion.", "Without spin–orbit coupling, which lowers free atoms of Tl, Pb, Bi and Po, the cohesive energy is too high.", "The states at the Fermi level are averaged over about 0.1 eV.", "A label such as In1 counts that element's sites, in the structure's order.", "The formation energy is relative to fcc Rh, fcc In and rhombohedral Bi.", "Our list of phases has no other structure of this formula, so none was compared."], "structure": {"cell": {"a": 7.919, "c": 4.228}, "sites": [["Rh", "1a", 0, 0, 0], ["In", "3f", 0.355, 0, 0], ["In", "3g", 0.7683, 0, 0.5], ["Bi", "2d", "1/3", "2/3", 0.5]], "relaxed_in": "r²SCAN+rVV10", "before_relaxation": {"source": "a calculated one from the Alexandria database", "space_group": "P-62m", "cell": {"a": 8.146, "c": 4.165}, "sites": [["Rh", "1a", 0, 0, 0], ["In", "3f", 0.3554, 0, 0], ["In", "3g", 0.7664, 0, 0.5], ["Bi", "2d", "1/3", "2/3", 0.5]]}}, "values": {"formation_energy_eV_per_atom": -0.116, "energy_above_hull_meV_per_atom": 77, "cohesive_energy_eV_per_atom": 3.09, "band_gap_eV": 0.0, "states_at_fermi_level_per_eV_per_atom": 0.4, "unenhanced_sommerfeld_coefficient_mJ_per_K2_per_mol_of_atoms": 0.95, "density_g_per_cm3": 8.75, "volume_Å3_per_atom": 25.51, "magnetic_order": "none", "formation_energy_with_spin_orbit_eV_per_atom": -0.109, "band_gap_with_spin_orbit_eV": 0.0, "states_at_fermi_level_with_spin_orbit_per_eV_per_atom": 0.43, "dimensions_of_bonding": 3, "is_polar": false, "nearest_neighbours_Å": {"Rh–In": 2.8, "In–Bi": 3.12}, "neighbours": {"Rh": "9 In (6 at 2.80 and 3 at 2.81 Å) [tricapped trigonal prism]", "In1": "1 Rh at 2.81 Å, 4 In at 3.25 Å and 4 Bi at 3.32 Å", "In2": "2 Rh at 2.80 Å (98° apart), 2 Bi at 3.12 Å and 6 In (2 at 3.18 and 4 at 3.25 Å)", "Bi": "9 In (3 at 3.12 and 6 at 3.32 Å)"}, "lowest_mixture_of_other_formulas": [{"formula": "InBi", "space_group": "F-43m", "share_of_atoms": 0.444, "formation_energy_eV_per_atom": -0.04, "structure_is_from": "the Materials Project"}, {"formula": "Rh2In9", "space_group": "P2_1/c", "share_of_atoms": 0.407, "formation_energy_eV_per_atom": -0.291, "structure_is_by_analogy": true}, {"formula": "RhIn3", "space_group": "P4_2/mnm", "share_of_atoms": 0.148, "formation_energy_eV_per_atom": -0.385, "structure_is_from": "the Materials Project"}], "energy_above_that_mixture_meV_per_atom": 77}, "notes_on_the_results": {"notes": ["The InBi in the mixture lies 13 meV per atom below a measured form, which is in space group P4/nmm (COD 9008957).", "No lower state came from starting with parallel or opposed spins."], "on_the_method": {"known_error": "On compounds with a large volume per atom in our tests, it missed measured formation enthalpies by 0.06 eV per atom and volumes by 1.7% on average. Its competing phases and elements may have used any of our builds. Put on one zero, their energies agreed within 0.13 meV per atom in nine of ten, but about one magnetic run in fifty ended in another state."}}, "run_times": {"relaxation_and_ground_state": ["The learned potential PET-MAD, first guess at the structure, which DFT may not use (9 atoms): 15 s on 4 vCPUs (AMD EPYC).", "r²SCAN+rVV10 single point, 8 runs (9 atoms): from 11 s (225 k-points, light settings) to 30 s (588 k-points) on 4 vCPUs (AMD EPYC), summing to 2.2 min.", "r²SCAN+rVV10 single point, 3 runs (18 atoms, spin-polarised, light settings): from 23 s (162 k-points) to 65 s (180 k-points) on 16 vCPUs, summing to 2.0 min.", "r²SCAN+rVV10 relaxation, 2 runs (9 atoms, 5 steps): 10 s (225 k-points) and 19 s (588 k-points) on 16 vCPUs (AMD EPYC).", "r²SCAN+rVV10 single point with band energies (9 atoms, 225 k-points, bands at 120 k-points): 16 s on 16 vCPUs (AMD EPYC).", "r²SCAN+rVV10 single point with density of states (9 atoms, 112 k-points, 896-point k-mesh for the density of states): 10 s on 16 vCPUs (AMD EPYC).", "r²SCAN+rVV10+SOC single point with density of states (9 atoms, 112 k-points, 896-point k-mesh for the density of states): 25 s on 16 vCPUs (AMD EPYC).", "Together these used 63 vCPU-minutes."]}}